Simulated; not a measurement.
{"material": "amorphous SiO₂/largely crystalline HfO₂ with an oxide layer of 75% Sr and 25% Te", "family": "dipole layers between amorphous silica and largely crystalline hafnia", "design": {"dopant": "Te", "codopant": "Sr", "share": 75}, "added_cations_1e14_per_cm2": {"Sr": 5.44, "Te": 1.81}, "method": "Learned potentials made this structure. NEP89 quenched the two films, and PET-MAD relaxed them, and then, with every mass set to 25 u, melted the middle of the stack at 5000 K, held it at 3200 K for 4.5 ps, cooled it to 1400 K in 9 ps and then to 100 K, and relaxed it. r²SCAN at 500 eV (PAW, Γ point, dipole correction) then relaxed it for up to 12 steps, towards 0.12 eV/Å. Atoms tagged 0 stayed where the potentials put them, and those tagged 2 moved as one body. The undoped stacks' and crystalline oxides' values were calculated beforehand in the DFT code, with the same PAW files. A threshold shift is the vacuum step of a blank, which is the same stack with a layer of HfO₂, less this stack's.", "check_against_measurements": "This method missed its check: for six elements, differences between mean shifts were 0.32 V off, where 0.25 was allowed and predicting no change gives 0.44. That supports a large change's direction, and not its size. The other quantities are unchecked. Measured with Sr alone, in other stacks: the most negative of five caps of unknown dose (Kirsch et al., Applied Physics Letters, 2008), whose shifts were 0.25 to 0.6 V in size (Sivasubramani et al., VLSI Symposium 2007). No measured shift was compared for Te.", "limits": "There is no silicon channel, gate metal or fixed charge, and the layer was put at the interface by hand. The potentials have no explicit long-range electrostatics. PET-MAD's energies favour large dipoles more than r²SCAN's do, so it probably exaggerates differences between layers. The slab's free faces can set its gap. The melt's height is fixed by an assumed volume for each oxide, which the added thickness mostly repeats.", "note": "This is one small glass. Its step scatters from glass to glass by 0.6 to 1.2 V, depending on the layer, so only the mean of many is a prediction. A state's shares are as the DFT code divides it among the atoms, and another division would give other shares.", "zero_of_the_shifts": "The blank only adds HfO₂ to HfO₂, which should shift nothing, yet its vacuum step lies 0.26 ± 0.05 V from that of the stack with no layer, for an unknown cause. So the zero of these shifts is unsure by about that much, and those from the blank were mostly more negative than the measured ones.", "threshold_shift_of_all_cells_V": {"mean": -1.175, "standard_error": 0.09, "cells": 128, "mean_from_the_stack_with_no_layer": -0.911}, "r2SCAN": {"vacuum_step_hafnia_less_silica_eV": -1.123, "slab_gap_eV": 2.876, "highest_filled_state_shares": {"Si": 0.01, "O": 0.39, "Hf": 0.01, "Sr": 0.02, "Te": 0.57}, "lowest_empty_state_shares": {"Si": 0.02, "O": 0.45, "Hf": 0.02, "Sr": 0.03, "Te": 0.48}, "threshold_shift_V": -0.421, "largest_force_left_eV_per_angstrom": 0.116, "dopants": {"Sr": {"effective_coordination_number": 5.81, "oxygen_bond_angstrom": 2.548, "share_of_its_oxygens_on_Si": 0.43, "share_of_its_oxygens_on_Hf": 0.61}, "Te": {"effective_coordination_number": 2.55, "oxygen_bond_angstrom": 1.923, "share_of_its_oxygens_on_Si": 0.2, "share_of_its_oxygens_on_Hf": 0.6}}, "Si_O_Si_bridges": 44, "oxygens_on_one_Si": 9, "O_O_bonds": 1}, "structure_from_the_learned_potentials": {"cell_angstrom": [10.5, 10.5, 29.0], "elements": "Si O Si Si Si O O O O Si O O Si O O O O O Si O O Si O O Si Si O Si O Si O O O O Si O O Si O Si O O O Si Si O Si Si Si O Si O O O Si O O O O O O O O Si O O O O O Si O O Hf O Hf O O O O O O Hf O O O Hf Hf O Hf O O Hf Hf Hf O O Hf O Hf O O Hf Hf Hf O Hf O O O Hf O O Hf Hf Hf O O O O O O Hf O O Hf O O O O O O O O O O Hf O O Hf Hf O O O O Sr Sr O Sr O Sr Sr O Te O O O O O Sr O O Te", "tags": "000010011100010000011100110110011101101110000110110000111001101111001000221212122212212122222111211121122122221122122121122111222221111112111111111111111111111111", "positions_angstrom": [[8.664, 9.329, 6.125], [10.185, 8.838, 6.064], [7.684, 6.596, 5.978], [7.259, 2.282, 8.404], [6.744, 8.628, 11.664], [2.057, 10.131, 6.046], [5.978, 1.662, 7.61], [0.201, 5.153, 9.685], [3.082, 5.937, 11.77], [2.752, 2.346, 8.983], [9.453, 3.037, 5.131], [3.985, 9.291, 7.521], [4.941, 5.082, 6.151], [9.81, 10.037, 9.47], [10.035, 4.465, 7.38], [1.264, 8.725, 8.11], [8.048, 9.364, 7.645], [1.68, 3.224, 8.177], [7.469, 8.053, 8.445], [3.388, 0.426, 12.062], [3.733, 7.299, 9.515], [1.885, 0.776, 11.492], [6.226, 5.941, 5.635], [8.746, 0.332, 5.515], [5.206, 4.37, 9.102], [4.307, 6.804, 10.99], [8.416, 2.32, 7.289], [8.484, 0.016, 10.282], [4.116, 3.156, 9.254], [5.539, 1.998, 6.064], [4.389, 0.881, 5.794], [8.495, 7.19, 9.788], [0.441, 7.693, 10.349], [7.832, 1.355, 9.635], [3.386, 0.126, 6.836], [2.003, 1.947, 10.358], [10.029, 3.106, 14.901], [2.026, 5.938, 5.999], [7.347, 9.284, 10.199], [4.282, 9.688, 11.538], [6.7, 3.682, 9.028], [6.88, 1.986, 5.142], [7.811, 8.13, 5.377], [4.512, 8.522, 8.822], [0.859, 4.606, 8.294], [8.816, 0.173, 11.86], [8.85, 9.729, 13.284], [1.22, 8.806, 6.488], [9.899, 3.964, 16.252], [4.982, 5.236, 10.448], [9.922, 4.499, 5.751], [8.8, 5.603, 5.356], [1.813, 5.718, 7.6], [5.887, 7.891, 8.304], [9.826, 6.449, 10.4], [6.179, 5.718, 16.0], [5.743, 9.787, 12.233], [4.932, 5.23, 7.755], [3.539, 5.602, 5.533], [1.566, 9.9, 10.644], [8.467, 0.086, 14.57], [0.9, 5.006, 5.235], [4.583, 9.717, 9.936], [0.64, 9.1, 9.572], [5.886, 7.315, 11.303], [7.876, 8.457, 12.79], [4.967, 3.49, 5.84], [1.839, 7.519, 5.746], [0.959, 1.293, 12.663], [8.409, 1.913, 5.718], [7.998, 6.759, 7.593], [3.024, 1.074, 8.079], [6.155, 5.279, 22.343], [7.267, 3.529, 22.052], [4.777, 0.237, 19.668], [9.988, 0.026, 21.855], [8.406, 7.297, 17.948], [7.597, 1.78, 23.866], [8.499, 10.144, 18.057], [4.788, 1.776, 23.818], [9.987, 3.522, 21.851], [3.491, 0.026, 23.442], [2.168, 4.175, 13.696], [2.019, 0.025, 22.05], [7.268, 0.031, 22.053], [1.618, 8.835, 18.373], [0.903, 1.776, 22.332], [3.556, 5.079, 19.64], [0.905, 8.776, 22.334], [2.346, 8.777, 23.864], [2.346, 1.779, 23.858], [8.743, 3.526, 23.44], [0.905, 5.275, 22.333], [9.922, 3.427, 19.624], [5.959, 1.793, 20.248], [5.831, 10.282, 18.068], [6.156, 8.78, 22.341], [1.319, 3.542, 18.692], [9.678, 6.946, 19.716], [9.544, 3.019, 17.541], [4.739, 0.029, 21.858], [4.669, 6.833, 19.793], [1.909, 5.452, 18.413], [8.742, 0.028, 23.441], [7.599, 5.277, 23.869], [1.933, 1.622, 18.445], [10.04, 1.777, 23.811], [4.789, 5.278, 23.817], [2.017, 7.026, 22.051], [6.152, 1.779, 22.342], [4.568, 3.493, 15.129], [0.63, 5.43, 20.203], [3.491, 7.025, 23.443], [3.489, 3.526, 23.442], [9.661, 0.065, 19.7], [9.986, 7.025, 21.851], [4.789, 8.776, 23.814], [0.821, 4.811, 16.422], [2.346, 5.276, 23.863], [1.484, 8.915, 16.259], [0.556, 0.101, 18.067], [8.745, 7.026, 23.442], [7.599, 8.782, 23.868], [0.725, 1.626, 20.182], [5.048, 3.578, 19.685], [3.797, 2.099, 19.026], [4.738, 7.026, 21.858], [10.041, 5.274, 23.808], [4.738, 3.526, 21.859], [2.018, 3.528, 22.046], [10.041, 8.771, 23.81], [8.715, 1.828, 19.72], [0.592, 8.764, 20.118], [5.64, 8.785, 20.189], [2.964, 10.226, 18.961], [7.179, 8.786, 18.656], [6.023, 5.364, 20.244], [7.267, 7.03, 22.058], [2.599, 3.81, 15.667], [7.284, 5.488, 17.72], [5.888, 7.083, 18.187], [8.724, 5.115, 19.308], [2.13, 2.045, 16.445], [8.503, 8.704, 20.163], [10.475, 3.585, 12.55], [1.398, 7.554, 12.716], [3.271, 5.15, 16.94], [7.427, 1.64, 17.409], [3.639, 8.234, 11.88], [0.341, 0.649, 15.078], [9.916, 7.373, 15.891], [6.303, 3.759, 18.134], [3.486, 4.081, 12.195], [4.433, 6.245, 14.124], [0.527, 7.027, 18.145], [10.274, 9.029, 13.639], [1.839, 7.692, 15.49], [9.861, 5.933, 11.926], [4.206, 7.318, 16.242], [8.727, 5.116, 16.268], [3.091, 7.422, 18.609], [5.652, 4.865, 14.347]]}, "structure_after_r2SCAN": {"cell_angstrom": [10.5, 10.5, 29.0], "elements": "Si O Si Si Si O O O O Si O O Si O O O O O Si O O Si O O Si Si O Si O Si O O O O Si O O Si O Si O O O Si Si O Si Si Si O Si O O O Si O O O O O O O O Si O O O O O Si O O Hf O Hf O O O O O O Hf O O O Hf Hf O Hf O O Hf Hf Hf O O Hf O Hf O O Hf Hf Hf O Hf O O O Hf O O Hf Hf Hf O O O O O O Hf O O Hf O O O O O O O O O O Hf O O Hf Hf O O O O Sr Sr O Sr O Sr Sr O Te O O O O O Sr O O Te", "tags": "000010011100010000011100110110011101101110000110110000111001101111001000221212122212212122222111211121122122221122122121122111222221111112111111111111111111111111", "positions_angstrom": [[8.664, 9.329, 6.125], [10.185, 8.838, 6.064], [7.684, 6.596, 5.978], [7.259, 2.282, 8.404], [6.752, 8.68, 11.639], [2.057, 10.131, 6.046], [5.978, 1.662, 7.61], [0.173, 5.151, 9.679], [3.054, 5.976, 11.673], [2.763, 2.35, 8.97], [9.453, 3.037, 5.131], [3.985, 9.291, 7.521], [4.941, 5.082, 6.151], [9.83, 10.08, 9.446], [10.035, 4.465, 7.38], [1.264, 8.725, 8.11], [8.048, 9.364, 7.645], [1.68, 3.224, 8.177], [7.469, 8.053, 8.445], [3.406, 0.466, 12.024], [3.723, 7.326, 9.527], [1.894, 0.764, 11.457], [6.226, 5.941, 5.635], [8.746, 0.332, 5.515], [5.22, 4.381, 9.095], [4.323, 6.847, 11.009], [8.416, 2.32, 7.289], [8.499, 0.041, 10.258], [4.135, 3.155, 9.231], [5.539, 1.998, 6.064], [4.389, 0.881, 5.794], [8.46, 7.212, 9.774], [0.401, 7.7, 10.288], [7.845, 1.384, 9.632], [3.386, 0.126, 6.836], [1.986, 1.904, 10.304], [9.959, 3.11, 14.556], [2.026, 5.938, 5.999], [7.364, 9.323, 10.185], [4.303, 9.729, 11.514], [6.713, 3.689, 9.024], [6.88, 1.986, 5.142], [7.811, 8.13, 5.377], [4.512, 8.522, 8.822], [0.859, 4.606, 8.294], [8.827, 0.227, 11.824], [8.826, 9.825, 13.255], [1.22, 8.806, 6.488], [10.007, 4.027, 15.868], [5.011, 5.268, 10.426], [9.922, 4.499, 5.751], [8.8, 5.603, 5.356], [1.813, 5.718, 7.6], [5.887, 7.891, 8.304], [9.793, 6.469, 10.378], [6.332, 5.772, 15.612], [5.757, 9.843, 12.217], [4.932, 5.23, 7.755], [3.539, 5.602, 5.533], [1.575, 9.857, 10.658], [8.401, 0.248, 14.486], [0.9, 5.006, 5.235], [4.596, 9.742, 9.915], [0.636, 9.114, 9.554], [5.909, 7.379, 11.232], [7.862, 8.536, 12.788], [4.967, 3.49, 5.84], [1.839, 7.519, 5.746], [0.954, 1.283, 12.601], [8.409, 1.913, 5.718], [7.998, 6.759, 7.593], [3.024, 1.074, 8.079], [6.348, 5.434, 21.894], [7.459, 3.684, 21.603], [5.0, 0.392, 19.205], [10.181, 0.182, 21.406], [8.6, 7.418, 17.542], [7.79, 1.935, 23.417], [8.708, 10.298, 17.592], [4.981, 1.932, 23.369], [10.18, 3.677, 21.402], [3.683, 0.181, 22.992], [2.172, 4.194, 13.447], [2.211, 0.181, 21.6], [7.461, 0.186, 21.604], [1.835, 8.978, 17.957], [1.096, 1.931, 21.883], [3.788, 5.228, 19.21], [1.098, 8.931, 21.885], [2.539, 8.932, 23.415], [2.538, 1.934, 23.409], [8.936, 3.681, 22.99], [1.098, 5.43, 21.884], [10.086, 3.537, 19.185], [6.15, 1.94, 19.826], [6.031, 10.43, 17.602], [6.348, 8.936, 21.892], [1.533, 3.69, 18.276], [9.881, 7.096, 19.28], [9.734, 3.063, 17.157], [4.932, 0.184, 21.409], [4.887, 6.992, 19.337], [2.125, 5.599, 18.048], [8.935, 0.184, 22.992], [7.792, 5.432, 23.42], [2.147, 1.753, 18.062], [10.233, 1.932, 23.362], [4.982, 5.433, 23.368], [2.21, 7.181, 21.602], [6.345, 1.935, 21.893], [4.714, 3.594, 14.811], [0.835, 5.603, 19.781], [3.684, 7.18, 22.994], [3.681, 3.681, 22.992], [9.844, 0.217, 19.254], [10.178, 7.18, 21.402], [4.982, 8.931, 23.365], [0.924, 4.876, 15.956], [2.539, 5.431, 23.414], [1.754, 9.008, 15.847], [0.766, 0.231, 17.628], [8.938, 7.182, 22.993], [7.792, 8.938, 23.419], [0.916, 1.77, 19.747], [5.282, 3.699, 19.222], [4.032, 2.249, 18.534], [4.93, 7.182, 21.409], [10.234, 5.43, 23.359], [4.93, 3.682, 21.41], [2.211, 3.683, 21.597], [10.234, 8.927, 23.361], [8.903, 1.952, 19.357], [0.788, 8.907, 19.687], [5.864, 8.94, 19.737], [3.156, 10.383, 18.596], [7.391, 8.94, 18.198], [6.261, 5.516, 19.748], [7.46, 7.185, 21.609], [2.752, 3.891, 15.354], [7.434, 5.592, 17.368], [6.072, 7.243, 17.715], [8.938, 5.247, 18.893], [2.276, 2.119, 16.074], [8.694, 8.873, 19.719], [10.498, 3.594, 12.287], [1.397, 7.651, 12.585], [3.407, 5.334, 16.512], [7.609, 1.655, 16.598], [3.671, 8.28, 11.884], [0.421, 0.719, 14.978], [10.092, 7.355, 15.536], [6.532, 3.814, 17.675], [3.458, 4.103, 11.96], [4.754, 6.297, 13.637], [0.741, 7.172, 17.722], [10.232, 9.111, 13.629], [2.016, 7.777, 15.063], [9.829, 5.992, 11.906], [4.4, 7.446, 15.738], [8.85, 5.182, 15.933], [3.305, 7.58, 18.202], [5.864, 4.874, 13.995]]}, "run_times": ["melt and quench of 2 cells with the learned potential PET-MAD, 64 runs (162 atoms): 2,706 to 5,179 s each on 4 vCPUs (AMD EPYC, Intel Xeon).", "r²SCAN relaxation, 128 runs (162 atoms): 121 to 1,333 s each on 16 vCPUs (AMD EPYC, Intel Xeon).", "HSE06 single point, 4 runs (162 atoms): 609 to 1,243 s each on 16 vCPUs (AMD EPYC, Intel Xeon)."]}